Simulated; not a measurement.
{"formula": "Ba2ZrF8", "space_group": "Pnma", "property": "dielectric response", "method": {"name": "r²SCAN perturbation theory, at 0 K", "program": "dft", "known_error": "In our tests against measurements, in r²SCAN, electronic permittivities under 5, in transition metals' compounds, were typically 10% off (4 crystals), and static ones under 20 were 4% off (85, mostly measured at room temperature)."}, "notes": ["The indices and the reflectance, at normal incidence, hold well below the gap and above the vibrations, and the polarisability is by Clausius and Mossotti's relation. A single permittivity is a mean over directions, and the single index and the reflectance follow from the mean electronic permittivity. The principal indices are listed lowest first, and the birefringence is their spread.", "Tensors have x along a and y in the plane of a and b, and a Born tensor is that of the atom at its site's listed position, with a row for each direction of the field. An element's sites are numbered in the structure's order.", "The listed frequencies are harmonic, at Γ and transverse, with each degenerate set given once. Stability away from Γ wasn't calculated.", "The remaining notes are on the crystal's structure and ground state.", "The gap of a halide in r²SCAN is typically 25 to 35% too narrow, by our tests."], "structure": {"cell": {"a": 9.696, "b": 5.609, "c": 11.921}, "sites": [["Ba", "4c", 0.0547, 0.25, 0.1604], ["Ba", "4c", 0.1389, 0.25, 0.5585], ["Zr", "4c", 0.2574, 0.25, 0.8586], ["F", "4c", 0.3524, 0.25, 0.0254], ["F", "4c", 0.3649, 0.25, 0.692], ["F", "8d", 0.0923, 0.0115, 0.363], ["F", "8d", 0.1428, 0.0153, 0.9621], ["F", "8d", 0.1575, 0.0103, 0.7539]], "relaxed_in": "r²SCAN", "starting_structure": "a calculated one from the Materials Project"}, "values": {"static_permittivity": 10.3, "electronic_permittivity": 2.52, "ionic_permittivity": 7.82, "refractive_index": 1.59, "principal_refractive_indices": [1.572, 1.587, 1.599], "birefringence": 0.027, "reflectance_below_the_gap": 0.051, "electronic_polarisability_Å3_per_formula_unit": 13.0, "static_permittivity_tensor": [[11.2, 0, 0], [0, 10.6, 0], [0, 0, 9.23]], "electronic_permittivity_tensor": [[2.47, 0, 0], [0, 2.52, 0], [0, 0, 2.56]], "born_charges_e": [{"site": "Ba1", "mean": 2.74, "tensor": [[2.67, 0, -0.02], [0, 2.82, 0], [-0.02, 0, 2.73]]}, {"site": "Ba2", "mean": 2.7, "tensor": [[2.54, 0, 0.04], [0, 2.64, 0], [0.05, 0, 2.91]]}, {"site": "Zr", "mean": 4.44, "tensor": [[4.28, 0, 0.2], [0, 4.45, 0], [0.12, 0, 4.59]]}, {"site": "F1", "mean": -1.23, "tensor": [[-1.11, 0, -0.2], [0, -1.22, 0], [-0.19, 0, -1.37]]}, {"site": "F2", "mean": -1.23, "tensor": [[-1.13, 0, 0.11], [0, -1.09, 0], [0.14, 0, -1.48]]}, {"site": "F3", "mean": -1.24, "tensor": [[-1.28, 0.36, 0.03], [0.37, -1.36, -0.01], [0.04, -0.03, -1.09]]}, {"site": "F4", "mean": -1.23, "tensor": [[-1.2, -0.24, 0.18], [-0.27, -1.23, 0.24], [0.18, 0.23, -1.27]]}, {"site": "F5", "mean": -1.23, "tensor": [[-1.15, -0.4, -0.23], [-0.37, -1.21, -0.16], [-0.21, -0.18, -1.33]]}], "infrared_active_frequencies_cm-1": [57, 60, 60, 86, 87, 93, 99, 105, 112, 113, 118, 124, 132, 133, 143, 148, 159, 198, 202, 208, 216, 225, 240, 247, 256, 272, 286, 289, 300, 312, 312, 317, 322, 329, 337, 346, 362, 363, 369, 390, 391, 394, 409, 441, 450, 473, 481, 522, 528], "permittivity_that_each_adds": [0.02, 0.07, 0.02, 0.25, 0.58, 0.25, 0.05, 1.39, 0.15, 1.12, 0.56, 0.08, 0.11, 0.13, 0.29, 0.05, 0.69, 0.0, 0.01, 0.02, 0.02, 0.0, 0.0, 0.18, 0.26, 0.16, 0.06, 0.26, 0.1, 0.07, 0.07, 0.15, 0.02, 0.0, 0.0, 0.0, 0.0, 0.0, 0.0, 0.0, 0.0, 0.0, 0.17, 0.18, 0.24, 0.02, 0.01, 0.0, 0.0], "other_optical_frequencies_cm-1": [51, 59, 59, 61, 64, 70, 72, 74, 78, 83, 84, 85, 85, 86, 90, 101, 108, 111, 113, 114, 116, 118, 120, 122, 127, 128, 129, 132, 136, 141, 153, 156, 194, 199, 202, 204, 214, 223, 223, 225, 227, 237, 254, 275, 280, 285, 288, 290, 293, 301, 302, 305, 313, 319, 325, 326, 329, 330, 333, 336, 339, 363, 363, 369, 376, 376, 382, 386, 395, 413, 416, 428, 429, 432, 451, 456, 471, 521, 524, 529], "highest_polar_longitudinal_frequency_cm-1": 532}, "ground_state": {"method": "r²SCAN", "program": "dft", "energy_above_hull_meV_per_atom": 0, "magnetic_order": "none"}, "notes_on_the_results": {"notes": ["Of the 7.82 that the ions add to the mean permittivity, 1.39 comes from the vibration at 105 cm⁻¹ (kinetic energy 46% Ba, 32% F and 22% Zr), 1.12 from that at 113 cm⁻¹ (64% F and 27% Ba) and 0.69 from that at 159 cm⁻¹ (48% Ba, 41% F and 11% Zr). The lowest vibration that adds 0.1 or more is at 86 cm⁻¹ (73% Ba and 27% F), and adds 0.25. The polar vibrations' mean frequency, weighted by what each adds and taken over inverse squares, is 124 cm⁻¹.", "The lowest optical vibration's kinetic energy is 52% Ba, 27% F and 21% Zr, and the highest one's 99% F.", "The structure's symmetry forbids piezoelectricity."]}, "run_times": {"this_property": ["r²SCAN DFPT Γ-point phonons, permittivity and Born charges with their ground state (44 atoms, 16 k-points, further k-points of its own for the field's response): 3.1 min on 16 vCPUs (AMD EPYC)."]}}